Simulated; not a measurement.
{"formula": "VFe4Ni15", "space_group": "P4/mmm", "property": "electric field gradients and quadrupole couplings", "method": {"name": "r²SCAN", "program": "our DFT code", "known_error": "In our tests on 74 crystals, none a known magnet or with a U, 83 quadrupole couplings lay typically 10% from the measured ones, but small ones can be far off, and in four salts with nearly degenerate d orbitals Fe's Mössbauer splittings were mostly 1.6 to 3 times too large."}, "notes": ["The gradients are for atoms at rest. Vzz is the tensor's principal value of largest size. A coupling is the size of eQVzz/h, for the isotope's tabulated quadrupole moment Q (Stone, IAEA, INDC(NDS)-0833, 2021). A site's number counts its element's sites in the structure's order.", "The gradients are those of the magnetic state, whose order, uneven filling of the orbitals or slight distortion can give a site a gradient or an asymmetry that the structure's symmetry forbids. Where it makes a site's atoms differ, the largest is given. An NQR line leaves out the hyperfine field of that order, which would split it.", "The remaining notes are on the crystal's structure and ground state.", "r²SCAN puts the magnetic metals Cr, Fe and Co too low in energy beside many of their compounds, so one that has been made can seem unstable, most of all where that element is among its competing phases.", "r²SCAN can give a metal moments that are too large, or that the real one lacks, and can choose the wrong order."], "caution": "Some of these results are doubtful; see the notes after them.", "values": {"sites": {"V": {"Vzz_1e21_V_per_m2": 0.61, "asymmetry": 0.0, "Vzz_axis": "along c", "isotope": "51V", "quadrupole_coupling_size_MHz": 0.768, "highest_NQR_line_MHz": 0.165}, "Fe1": {"Vzz_1e21_V_per_m2": -0.14, "asymmetry": 0.0}, "Fe2": {"Vzz_1e21_V_per_m2": -0.04}, "Ni1": {"Vzz_1e21_V_per_m2": -3.43, "asymmetry": 0.0, "isotope": "61Ni", "quadrupole_coupling_size_MHz": 13.4, "highest_NQR_line_MHz": 6.71}, "Ni2": {"Vzz_1e21_V_per_m2": 0.73, "asymmetry": 0.11, "isotope": "61Ni", "quadrupole_coupling_size_MHz": 2.88, "highest_NQR_line_MHz": 1.44}, "Ni3": {"Vzz_1e21_V_per_m2": 0.19, "asymmetry": 0.0, "isotope": "61Ni", "quadrupole_coupling_size_MHz": 0.727, "highest_NQR_line_MHz": 0.364}, "Ni4": {"Vzz_1e21_V_per_m2": 0.94, "asymmetry": 0.0, "isotope": "61Ni", "quadrupole_coupling_size_MHz": 3.66, "highest_NQR_line_MHz": 1.83}, "Ni5": {"Vzz_1e21_V_per_m2": -1.33, "asymmetry": 0.61, "isotope": "61Ni", "quadrupole_coupling_size_MHz": 5.22, "highest_NQR_line_MHz": 2.77}, "Ni6": {"Vzz_1e21_V_per_m2": 0.72, "asymmetry": 0.09, "isotope": "61Ni", "quadrupole_coupling_size_MHz": 2.8, "highest_NQR_line_MHz": 1.4}}}, "structure": {"cell": {"a": 3.513, "c": 17.6}, "sites": [["V", "1a", 0, 0, 0], ["Fe", "2g", 0, 0, 0.2014], ["Fe", "2g", 0, 0, 0.4002], ["Ni", "1c", 0.5, 0.5, 0], ["Ni", "2e", 0, 0.5, 0.5], ["Ni", "2h", 0.5, 0.5, 0.1997], ["Ni", "2h", 0.5, 0.5, 0.4], ["Ni", "4i", 0, 0.5, 0.0994], ["Ni", "4i", 0, 0.5, 0.3002]], "relaxed_in": "r²SCAN", "starting_structure": "a calculated one from the Alexandria database"}, "ground_state": {"method": "r²SCAN", "program": "our DFT code", "energy_above_hull_meV_per_atom": 12, "magnetic_order": "antiferromagnetic", "kind_of_order_is_decided_in_this_method": false}, "notes_on_the_results": {"notes": ["At V, a coarser mesh of k-points changes the gradient by 7%.", "By Löwdin's projections, V's d orbitals hold 3.98 electrons, and dxy + dx²−y² − (dxz + dyz)/2 − dz² is +0.03, with z along the axis of Vzz. These counts move charge from anions to cations, so they compare only between sites with like neighbours, and to about 0.03 electron. A positive imbalance makes Vzz more positive, but uneven p orbitals, which aren't counted, often outweigh it.", "The gradient at Ni1, Ni2, Ni3, Ni4, Ni5 and Ni6 is less sure than the known error says. In our repeats of gradients over 0.3 × 10²¹ V/m² that passed our other checks, our DFT code's and VASP's sizes differed by over a quarter at 17 of 48 sites of Ni and 12 of 44 of Ir, against 4% of all others.", "At Fe1, Fe2, Ni1, Ni2, Ni3, Ni4, Ni5 and Ni6, a coarser mesh of k-points may change the gradient by up to a quarter, or by 0.04 × 10²¹ V/m² where it is small.", "At Fe2 the asymmetry comes out as 0.00. Only Vzz is given as a value, and it shows only that the gradient is near zero, since in a metal so small a one may be mostly the k-mesh's noise.", "The remaining notes are on the crystal's structure and ground state.", "The magnetic order is undecided, since the lowest states are too close to rank with confidence."]}, "run_times": {"this_property": ["Our DFT code, r²SCAN single point with electric field gradients, 2 runs (40 atoms, spin-polarised): 1.8 min (242 k-points) and 3.1 min (144 k-points) on 16 vCPUs.", "Our DFT code, r²SCAN single point (40 atoms, 484 k-points, spin-polarised): 9.2 min on 16 vCPUs (Intel Xeon).", "Together these used 3.8 vCPU-hours."]}}